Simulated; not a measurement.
{"formula": "CuNiSbSe3", "space_group": "P2_12_12_1", "property": "Bader charges", "method": {"name": "r²SCAN, with Bader's analysis of the density", "program": "our DFT code", "known_error": "In our tests on over 100 crystals, our DFT code's and VASP's mean charges of an element differed by 0.01 e in the median, and by about 0.3 e at most, in perchlorates, where our DFT code's match a calculation with all the electrons."}, "notes": ["Sites are numbered by element in the order of the structure's list, and are given only where an element's atoms differ by 0.05 e or more.", "A Bader charge is not an oxidation state: in a salt it's usually smaller, and in an alloy it also counts how the atoms share the space.", "Our own script averages the atoms' charges, and gives any maximum of the density on a bond between two like atoms of a non-metal or metalloid to those atoms.", "The values leave out spin–orbit coupling.", "The remaining notes are on the crystal's structure and ground state.", "r²SCAN puts Cu's and Ag's filled d levels too high, so such a compound's gap is typically 0.6 to 1.1 eV too narrow, and can close."], "caution": "The crystal's structure or ground state is in some doubt; see the notes after the results.", "structure": {"cell": {"a": 5.09, "b": 7.824, "c": 12.961}, "sites": [["Cu", "4a", 0.0239, 0.1174, 0.4394], ["Ni", "4a", 0.0153, 0.6352, 0.7471], ["Sb", "4a", 0.0622, 0.1308, 0.1382], ["Se", "4a", 0.2168, 0.1306, 0.9106], ["Se", "4a", 0.2202, 0.3796, 0.7024], ["Se", "4a", 0.2306, 0.6296, 0.9065]], "relaxed_in": "r²SCAN", "starting_structure": "a calculated one from the Open Quantum Materials Database"}, "values": {"mean_charges_e": {"Cu": 0.43, "Ni": 0.38, "Sb": 0.88, "Se": -0.56}, "charges_of_unlike_sites_e": {"Se1": -0.6, "Se2": -0.52, "Se3": -0.57}, "mean_basin_volumes_Å3": {"Cu": 14.4, "Ni": 13.6, "Sb": 25.3, "Se": 25.2}}, "ground_state": {"method": "r²SCAN", "program": "our DFT code", "energy_above_hull_meV_per_atom": 18, "magnetic_order": "none"}, "notes_on_the_results": {"notes": ["The remaining notes are on the crystal's structure and ground state.", "The ground state's band edges weren't searched for again with spin–orbit coupling, so its gap with that may be too wide."]}, "run_times": {"this_property": ["Our DFT code, r²SCAN single point with Bader charges (24 atoms, 80 k-points): 47 s on 16 vCPUs (Intel Xeon)."]}}